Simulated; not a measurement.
{"series": "Ions by the loss of F from MoOₙFCl, in the gas", "what_changes": "the number of O ligands, n", "about": "These values are gathered from the members' own records, and the series may have further members that aren't given here. A pair of members is compared in the methods that have both. The methods disagree on it if two put it in opposite orders, each by more than any stated margin, and it's otherwise too close to tell if one is within that margin. Signs are counted likewise. A percentage is null where the mean size is within the margin. Agreement between methods doesn't show that they're right.", "quantities": [{"quantity": "the threshold at 0 K of dissociative attachment, with the electron on what is lost, in eV", "methods_and_checks": ["A threshold is the least energy that an electron has to bring for the parts at rest, with no barrier or resonance calculated, and a negative one means that the step gives out energy. Single points in PySCF, in a triple-zeta basis with diffuse functions (quadruple zeta for CCSD(T)), on ωB97X-D3(BJ) structures, with a shared spin–orbit shift and, unless the value is vertical, zero-point energy. A member may never have been made. Each ion has the lowest form that any start reached. Other isomers weren't searched for, and may lie lower. Thresholds of attachment aren't checked against measurements."], "members": [{"member": "e⁻ + MoFCl → MoCl + F⁻", "ωB97M-V": 1.77, "PBE0-D3(BJ)": 1.74, "r²SCAN-D4": 1.84, "B2GP-PLYP-D3(BJ)": 1.75, "CCSD(T)": 1.76}, {"member": "e⁻ + MoOFCl → MoOCl + F⁻", "ωB97M-V": 2.31, "PBE0-D3(BJ)": 2.29, "r²SCAN-D4": 2.39, "B2GP-PLYP-D3(BJ)": 2.27, "CCSD(T)": 2.24}, {"member": "e⁻ + MoO2FCl → MoO2Cl + F⁻", "ωB97M-V": 2.15, "PBE0-D3(BJ)": 2.25, "r²SCAN-D4": 2.45, "B2GP-PLYP-D3(BJ)": 2.28, "CCSD(T)": 2.2}], "agreement": {"margin": 0.05, "all methods": {"on_each_member's_sign": {"agree": 3, "disagree": 0}, "on_each_pair's_order": {"agree": 2, "disagree": 1}}, "PBE0-D3(BJ) against ωB97M-V": {"on_each_member's_sign": {"agree": 3, "disagree": 0}, "on_each_pair's_order": {"agree": 2, "disagree": 0, "too_close_to_tell": 1}, "mean_difference": 0.0167, "mean_absolute_difference_as_percent_of_the_mean_size": 2.4, "mean_absolute_difference_in_changes_between_members_as_percent_of_their_mean_size": 24.1}, "r²SCAN-D4 against ωB97M-V": {"on_each_member's_sign": {"agree": 3, "disagree": 0}, "on_each_pair's_order": {"agree": 2, "disagree": 1}, "mean_difference": 0.15, "mean_absolute_difference_as_percent_of_the_mean_size": 7.2, "mean_absolute_difference_in_changes_between_members_as_percent_of_their_mean_size": 42.6}, "B2GP-PLYP-D3(BJ) against ωB97M-V": {"on_each_member's_sign": {"agree": 3, "disagree": 0}, "on_each_pair's_order": {"agree": 2, "disagree": 0, "too_close_to_tell": 1}, "mean_difference": 0.0233, "mean_absolute_difference_as_percent_of_the_mean_size": 3.0, "mean_absolute_difference_in_changes_between_members_as_percent_of_their_mean_size": 31.5}, "CCSD(T) against ωB97M-V": {"on_each_member's_sign": {"agree": 3, "disagree": 0}, "on_each_pair's_order": {"agree": 2, "disagree": 0, "too_close_to_tell": 1}, "mean_difference": -0.01, "mean_absolute_difference_as_percent_of_the_mean_size": 2.1, "mean_absolute_difference_in_changes_between_members_as_percent_of_their_mean_size": 22.2}}}, {"quantity": "the threshold at 0 K of dissociative ionisation, in eV", "methods_and_checks": ["A threshold is the least energy that an electron has to bring for the parts at rest, with no barrier or resonance calculated, and a negative one means that the step gives out energy. Single points in PySCF, in a triple-zeta basis with diffuse functions (quadruple zeta for CCSD(T)), on ωB97X-D3(BJ) structures, with a shared spin–orbit shift and, unless the value is vertical, zero-point energy. A member may never have been made. Each ion has the lowest form that any start reached. Other isomers weren't searched for, and may lie lower. The check that follows covers only the members that are marked as within it. On 16 measured thresholds of dissociative ionisation (of halomethanes, three hydrides and three carbonyls), ωB97M-V is off by a mean of 0.25 eV (2.1%), which passes the limit of 3% that was set beforehand, as do its trends."], "members": [{"member": "e⁻ + MoFCl → MoCl⁺ + F + 2 e⁻", "ωB97M-V": 13.1, "PBE0-D3(BJ)": 13.1, "r²SCAN-D4": 13.43, "B2GP-PLYP-D3(BJ)": 13.13, "CCSD(T)": 13.24}, {"member": "e⁻ + MoOFCl → MoOCl⁺ + F + 2 e⁻", "ωB97M-V": 13.9, "PBE0-D3(BJ)": 13.84, "r²SCAN-D4": 14.05, "B2GP-PLYP-D3(BJ)": 13.84, "CCSD(T)": 13.93}, {"member": "e⁻ + MoO2FCl → MoO2Cl⁺ + F + 2 e⁻", "ωB97M-V": 14.91, "PBE0-D3(BJ)": 14.82, "r²SCAN-D4": 14.96, "B2GP-PLYP-D3(BJ)": 14.7, "CCSD(T)": 14.83}], "agreement": {"margin": 0.05, "all methods": {"on_each_member's_sign": {"agree": 3, "disagree": 0}, "on_each_pair's_order": {"agree": 3, "disagree": 0}}, "PBE0-D3(BJ) against ωB97M-V": {"on_each_member's_sign": {"agree": 3, "disagree": 0}, "on_each_pair's_order": {"agree": 3, "disagree": 0}, "mean_difference": -0.05, "mean_absolute_difference_as_percent_of_the_mean_size": 0.4, "mean_absolute_difference_in_changes_between_members_as_percent_of_their_mean_size": 5.0}, "r²SCAN-D4 against ωB97M-V": {"on_each_member's_sign": {"agree": 3, "disagree": 0}, "on_each_pair's_order": {"agree": 3, "disagree": 0}, "mean_difference": 0.177, "mean_absolute_difference_as_percent_of_the_mean_size": 1.3, "mean_absolute_difference_in_changes_between_members_as_percent_of_their_mean_size": 15.5}, "B2GP-PLYP-D3(BJ) against ωB97M-V": {"on_each_member's_sign": {"agree": 3, "disagree": 0}, "on_each_pair's_order": {"agree": 3, "disagree": 0}, "mean_difference": -0.08, "mean_absolute_difference_as_percent_of_the_mean_size": 0.7, "mean_absolute_difference_in_changes_between_members_as_percent_of_their_mean_size": 13.3}, "CCSD(T) against ωB97M-V": {"on_each_member's_sign": {"agree": 3, "disagree": 0}, "on_each_pair's_order": {"agree": 3, "disagree": 0}, "mean_difference": 0.03, "mean_absolute_difference_as_percent_of_the_mean_size": 0.6, "mean_absolute_difference_in_changes_between_members_as_percent_of_their_mean_size": 12.2}}}, {"quantity": "the threshold at 0 K of dissociative attachment, with the electron on what remains, in eV", "methods_and_checks": ["A threshold is the least energy that an electron has to bring for the parts at rest, with no barrier or resonance calculated, and a negative one means that the step gives out energy. Single points in PySCF, in a triple-zeta basis with diffuse functions (quadruple zeta for CCSD(T)), on ωB97X-D3(BJ) structures, with a shared spin–orbit shift and, unless the value is vertical, zero-point energy. A member may never have been made. Each ion has the lowest form that any start reached. Other isomers weren't searched for, and may lie lower. Thresholds of attachment aren't checked against measurements."], "members": [{"member": "e⁻ + MoFCl → MoCl⁻ + F", "note": "The quintet of MoCl⁻ lies too close to its septet to be sure of its spin.", "ωB97M-V": 3.98, "PBE0-D3(BJ)": 3.82, "r²SCAN-D4": 3.95, "B2GP-PLYP-D3(BJ)": 4.02, "CCSD(T)": 3.87}, {"member": "e⁻ + MoOFCl → MoOCl⁻ + F", "note": "The methods disagree on the spin of MoOCl⁻: the quintet is lower in PBE0-D3(BJ) and r²SCAN-D4, by up to 0.12 eV. The relaxed MoOCl⁻ is taken as the triplet in every method.", "ωB97M-V": 4.12, "PBE0-D3(BJ)": 4.22, "r²SCAN-D4": 4.42, "B2GP-PLYP-D3(BJ)": 4.18, "CCSD(T)": 4.08}, {"member": "e⁻ + MoO2FCl → MoO2Cl⁻ + F", "note": "The singlet of MoO2Cl⁻ lies too close to its triplet to be sure of its spin.", "ωB97M-V": 2.91, "PBE0-D3(BJ)": 3.0, "r²SCAN-D4": 3.41, "B2GP-PLYP-D3(BJ)": 3.36, "CCSD(T)": 3.14}], "agreement": {"margin": 0.05, "all methods": {"on_each_member's_sign": {"agree": 3, "disagree": 0}, "on_each_pair's_order": {"agree": 3, "disagree": 0}}, "PBE0-D3(BJ) against ωB97M-V": {"on_each_member's_sign": {"agree": 3, "disagree": 0}, "on_each_pair's_order": {"agree": 3, "disagree": 0}, "mean_difference": 0.01, "mean_absolute_difference_as_percent_of_the_mean_size": 3.2, "mean_absolute_difference_in_changes_between_members_as_percent_of_their_mean_size": 21.5}, "r²SCAN-D4 against ωB97M-V": {"on_each_member's_sign": {"agree": 3, "disagree": 0}, "on_each_pair's_order": {"agree": 3, "disagree": 0}, "mean_difference": 0.257, "mean_absolute_difference_as_percent_of_the_mean_size": 7.5, "mean_absolute_difference_in_changes_between_members_as_percent_of_their_mean_size": 43.8}, "B2GP-PLYP-D3(BJ) against ωB97M-V": {"on_each_member's_sign": {"agree": 3, "disagree": 0}, "on_each_pair's_order": {"agree": 3, "disagree": 0}, "mean_difference": 0.183, "mean_absolute_difference_as_percent_of_the_mean_size": 5.0, "mean_absolute_difference_in_changes_between_members_as_percent_of_their_mean_size": 33.9}, "CCSD(T) against ωB97M-V": {"on_each_member's_sign": {"agree": 3, "disagree": 0}, "on_each_pair's_order": {"agree": 3, "disagree": 0}, "mean_difference": 0.0267, "mean_absolute_difference_as_percent_of_the_mean_size": 3.5, "mean_absolute_difference_in_changes_between_members_as_percent_of_their_mean_size": 28.1}}}]}